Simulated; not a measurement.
{"film": "amorphous Ga–Zn oxide (Ga:Zn = 2:1)", "defect": "one added O", "series": "Added O atoms in amorphous Ga–Zn oxide (Ga:Zn = 2:1), from site to site", "method": "Plane-wave PAW DFT in our DFT code, at the one k-point (¼, ¼, ¼) and at the film's own fixed lattice. r²SCAN found the structures, with the middle of a smooth cutoff at 330 eV in the searches and then at 540 eV. HSE06, DD-PBE0 and HISS are single points at those structures, at 510 eV. DD-PBE0 has 1/ε∞ = 0.313 of exact exchange, by the film's calculated ε∞, and HISS is a double range-separated hybrid. An even number of electrons was relaxed without spin, and then tested for a lower magnetic state in r²SCAN, but in the hybrids only at a peroxide's saddles with a narrow gap. \"HSE06, relaxed\" is no single point, but has each structure converged again in HSE06. At each charge DFT relaxed starting structures about the site. Where a first round of those gave a form of the wanted sort, with an even number of electrons, a learned potential proposed more. The lowest form of that sort was taken, which needn't be the lowest in the cell. Where hops were searched, it then settled, step by step, into any lower minimum that it reaches with its charge kept, either over less than 0.2 eV or, if that minimum is no hop away, by a way no higher than its lowest hop. The film wasn't annealed about it. At −2 the added O is an oxide ion like the rest, and is taken to be the one that is left over when all O are matched to the perfect film's sites by the least movement. At 0 two O are bonded, as a peroxide. The first starts lay within about 3.5 Å of the chosen O, and were followed wherever they relaxed to. The charge −1, which has one hole within 4.2 Å of the added O, was searched from their forms. A single hole counts as trapped if two atoms have at least 0.45 of its spin in r²SCAN, by Hirshfeld's moments. r²SCAN tends to spread a hole, and to distort the film too little about it. It may find none where a hybrid would, and the hybrids' single points may bind one too weakly. That, or a missed form, would make the correlation energy U too low. So a hole was also relaxed in HSE06 directly, with the metals pushed back from one O near the defect, and the spin set there. It began from r²SCAN's lowest minimum, or from the form with no hole, and r²SCAN's starts may include its result. In \"HSE06, relaxed\", levels and comparisons between sites take the lower of the two forms, unless that hole went over 4.2 Å away. Where it's over 0.1 eV the lower, those comparisons leave out the other methods' values that involve this charge, as a film's means always do. They leave out those values in every method where HSE06's hole didn't stay at the defect, and r²SCAN's lies over 0.2 eV above one that spread or went elsewhere. A formation energy has the Fermi level at the same method's conduction edge, counts O from ½O₂ at rest, and has Kumagai and Oba's correction for a charge's images. A level (q/q′) is the Fermi level at which those charges' lowest forms tie. Unless they say otherwise, levels are counted from the same method's conduction edge in the perfect cell, with its atoms at rest, so a positive one is in the band. The valence edge is that cell's highest filled level, and a level under it means that the holes would rather be in the band. Two charges' forms may lie at different places, and what is calculated from both then includes the energy of that move. The edges are from a 2×2×2 mesh through Γ. Electrons that spread over more than a quarter of the atoms are the band's, and give no value. Atoms' charges and spins, lengths and harmonic wavenumbers are r²SCAN's, the last with all but the defect's own atoms held. A free energy adds the ideal gases, those atoms' modes and an O₂'s spin states, less the chosen O's three modes for each O of the film that those atoms include or replace, and no other change in the film's vibrations or edges. To see whether the glass itself had relaxed, each of r²SCAN's forms was undone and relaxed, which can miss a gain. A form one hop away wasn't, and may include one. It's the end of a hop that was recorded, and others may end lower. In, Ga and Zn count as bonded to O, F or N within 2.65, 2.35 and 2.5 Å, and to Cl within 0.35 more. Two anions are bonded within 2.1 Å, or 2.3 with Cl. A metal's count of O leaves out an added O₂. Its bond to O is broken or made if it passes that length by 0.15 Å on both sides. Coordinates are in Å from the middle of the defect's anions, or from the O that has most of a lone hole, as are a form's distances to the chosen site and to other forms. The film's change leaves out any atom that is added or taken out, with its bonds.", "film's_making": "The film is modelled by 8 cubic, periodic and stoichiometric cells of 168 atoms, with no surface and no hydrogen of their own. A learned potential cooled each from a melt, at 10 K/ps from 1,900 to 700 K, at no pressure. r²SCAN relaxed the cells to zero pressure, though a cube keeps a shear stress of about 1 GPa, and aged them: it put a vacancy (neutral, and +2) or a proton at each O, or a hydride beside each metal atom, relaxed, undid that and relaxed again, and kept any form that was over 0.04 eV lower with no O–O or metal–metal bond. A wider search can still find lower ones. A sputtered or ALD film isn't made so, and its structure may differ.", "known_errors": "At 30 sites of ten such defects in three compositions, r²SCAN's search was repeated with up to twice the starts and other random shakes. Of their 55 forms, 51 kept their energy within 0.05 eV. The other four differed by 0.3 to 0.5 eV (20 to 35% of r²SCAN's mean gap), two each way, so a search can miss a lower form. In cells four times as large, relaxed again in r²SCAN at the lower cutoff and with no new search, 55 formation energies moved by 0.13 eV, and 39 levels by 0.12 (root mean squares; both about 9% of that gap). Those of charged added O, of two holes and of two trapped electrons moved by up to 0.5. At the same structures, 16 r²SCAN levels differed in VASP by 0.04 eV, and 47 formation energies by 0.08 (root mean squares; 3 and 6% of that gap). From each method's conduction edge, 27 two-electron levels of added O, and of N, F or Cl in an O's place, lay on average 0.60 eV higher in r²SCAN than in the RPA with G₀W₀'s edge, and 0.42 higher in HSE06 (20 and 14% of G₀W₀'s gap). DD-PBE0's and HISS's differed from the RPA's by 2 and 4% of it (root mean squares).", "lab_check": "No energy or level of this defect in an amorphous film was compared with a measurement, so those and their trends with composition are unchecked. We found no sound measured energy of a peroxide of In, Ga or Zn. In crystals, the enthalpies of making Li₂O₂, SrO₂ and BaO₂ from their metals' oxides and O₂ were compared with measured ones, at 298 K and with r²SCAN's harmonic modes. HSE06's were too high by 0.29 eV for each added O (a root mean square; 49% of their size), which misses our bar of 0.2 eV, DD-PBE0's by 49%, HISS's by 41% and r²SCAN's by 27%. HSE06's changes between metals were off by 17% of the measured changes, within our bar of 50%. HSE06's gap of amorphous InGaZnO₄ is 21% under measured ones, and DD-PBE0's and HISS's are 8 to 9% over.", "cell": {"atoms": "Ga48 Zn24 O96", "side_Å": 12.84, "film's_density_g/cm³": 5.08}, "site": "cell 6, site 112, an O that was chosen at random, apart from its cell's others, though its defect then led to a lower form of the cell", "cell's_gap_eV": {"r²SCAN": 1.89, "HSE06": 3.13, "DD-PBE0": 4.48, "HISS": 4.08, "HSE06, relaxed": 3.16}, "calculated_static_permittivity_in_the_correction": 10.4, "charges": [{"charge": "0", "starting_structures": "49", "it_is": "a peroxide ion", "bonds": ["O–O at 1.541 Å"], "its_anions": [{"atom": "O", "its_metals_(and_how_many_O_each_has)": "Ga at 1.96 Å (5 O), Zn at 2.02 Å (4 O)", "Bader_charge_e": -0.71}, {"atom": "O", "its_metals_(and_how_many_O_each_has)": "Zn at 1.98 Å (5 O), Ga at 1.98 Å (5 O)", "Bader_charge_e": -0.75}], "from_the_chosen_site_Å": 3.28, "film's_change": {"furthest_move": "Ga by 0.88 Å", "move_over_0.5_Å": "1 Ga and 1 O", "bonds_broken": "1 Ga–O and 1 Zn–O", "bonds_made": "1 Ga–O and 1 Zn–O"}, "atoms_within_3.5_Å_xyz": "O -0.33 0.69 0.09; O 0.33 -0.69 -0.09; Ga 0.03 -0.20 1.80; Zn 1.15 -0.42 -1.87; Zn -1.52 1.35 -1.41; O 1.66 0.57 2.13; O -0.75 0.08 -2.75; Zn 2.82 -0.48 0.89; O -1.68 -0.24 2.48; O 1.66 1.45 -2.14; O -0.88 2.54 1.75; O 0.41 -1.87 2.78; Zn -3.05 -0.92 1.21; O 0.35 -3.40 0.07", "its_own_atoms'_wavenumbers_cm⁻¹": [794, 486, 470, 249, 200, 179], "highest_filled_Kohn–Sham_level,_where_it's_over_the_valence_edge_and_lies_at_the_defect,_from_the_conduction_edge_eV": {"HSE06, relaxed": -2.96}, "formation_energy_eV": {"r²SCAN": 0.91, "HSE06": 1.15, "DD-PBE0": 1.14, "HISS": 1.14, "HSE06, relaxed": 1.13}, "to_add_for_a_free_energy_eV": {"against": "0.2 bar of O₂"}}, {"charge": "−1", "starting_structures": "22, of which 1 trapped their charge on other atoms", "its_anions": [{"atom": "O", "its_metals_(and_how_many_O_each_has)": "Ga at 1.96 Å (5 O), Zn at 2.00 Å (4 O), Ga at 2.11 Å (5 O), Zn at 2.38 Å (5 O)", "Bader_charge_e": -1.15, "spin": 0.3}], "atoms_with_at_least_0.1_of_the_hole's_spin": [{"atom": "O", "its_metals_(and_how_many_O_each_has)": "Ga at 1.91 Å (5 O), Zn at 1.95 Å (4 O), Ga at 1.97 Å (5 O)", "Bader_charge_e": -1.09, "spin": 0.37, "is_the_defect's_own_atom": false}, {"atom": "O", "its_metals_(and_how_many_O_each_has)": "Ga at 1.96 Å (5 O), Zn at 2.00 Å (4 O), Ga at 2.11 Å (5 O), Zn at 2.38 Å (5 O)", "Bader_charge_e": -1.15, "spin": 0.3, "from_the_first_Å": 2.32, "is_the_defect's_own_atom": true}, {"atom": "O", "its_metals_(and_how_many_O_each_has)": "Zn at 1.83 Å (4 O), Zn at 1.87 Å (4 O), Zn at 1.90 Å (4 O)", "Bader_charge_e": -1.16, "spin": 0.2, "from_the_first_Å": 2.67, "is_the_defect's_own_atom": false}], "from_the_chosen_site_Å": 5.36, "film's_change": {"furthest_move": "Zn by 1.59 Å", "move_over_0.5_Å": "4 Zn, 5 O and 2 Ga", "bonds_broken": "2 Ga–O and 5 Zn–O", "bonds_made": "3 Ga–O and 5 Zn–O"}, "atoms_within_3.5_Å_xyz": "O 0.00 0.00 0.00; Ga 0.64 1.79 0.45; Zn -0.02 -1.38 1.45; Ga 1.77 -0.91 -0.69; O 2.21 0.59 0.40; Zn -0.90 -0.17 -2.19; O 0.86 -0.92 -2.32; O -1.15 2.48 0.40; O 1.50 -2.43 0.48; Zn -2.50 -1.65 -0.13; O -1.12 -2.81 0.66; O 0.67 -0.61 3.02; O -2.74 -0.40 -1.63; O 1.12 2.90 -1.05; O 0.77 2.38 2.28; O -3.08 -0.55 1.29; O -1.02 1.87 -2.64", "formation_energy_eV": {"r²SCAN": -0.37, "HSE06": -0.02, "DD-PBE0": -0.5, "HISS": -0.19, "HSE06, relaxed": -0.13}, "of_which_the_images'_correction_in_r²SCAN_eV": 0.03, "the_hole_as_it_relaxed_in_HSE06_directly,_with_that_method's_lengths_and_spins": {"its_anions": [{"atom": "O", "its_metals_(and_how_many_O_each_has)": "Ga at 2.09 Å (5 O), Zn at 2.19 Å (4 O), Ga at 2.30 Å (5 O)", "spin": 0.88}], "atoms_with_at_least_0.1_of_the_hole's_spin": [{"atom": "O", "its_metals_(and_how_many_O_each_has)": "Ga at 2.09 Å (5 O), Zn at 2.19 Å (4 O), Ga at 2.30 Å (5 O)", "spin": 0.88, "is_the_defect's_own_atom": true}], "from_the_chosen_site_Å": 5.39, "from_the_other_charges'_forms_Å": {"0": 5.5, "−2": 4.3}, "film's_change": {"furthest_move": "Zn by 0.61 Å", "move_over_0.5_Å": "1 Zn"}, "formation_energy_eV": {"HSE06, relaxed": -0.09}}}, {"charge": "−2", "starting_structures": "49", "it_is": "an oxide ion", "its_anions": [{"atom": "O", "its_metals_(and_how_many_O_each_has)": "Ga at 1.96 Å (5 O), Zn at 1.98 Å (4 O), Ga at 2.13 Å (5 O), Zn at 2.14 Å (5 O)", "Bader_charge_e": -1.32}], "from_the_chosen_site_Å": 5.44, "film's_change": {"furthest_move": "O by 1.50 Å", "move_over_0.5_Å": "7 O, 4 Zn and 2 Ga", "bonds_broken": "2 Ga–O and 5 Zn–O", "bonds_made": "3 Ga–O and 4 Zn–O"}, "atoms_within_3.5_Å_xyz": "O 0.00 0.00 0.00; Ga 0.74 1.74 0.51; Zn 0.06 -1.34 1.46; Ga 1.91 -0.77 -0.57; Zn -0.77 -0.16 -1.99; O 2.39 0.75 0.45; O 1.02 -0.89 -2.22; O -1.07 2.50 0.49; O 1.57 -2.38 0.51; Zn -2.46 -1.61 -0.02; O -1.07 -2.80 0.72; O -2.67 -0.48 -1.65; O 0.71 -0.57 3.05; O -0.95 1.87 -2.55; O 1.15 2.94 -0.99; O -3.17 -0.38 1.22; O 0.82 2.40 2.36", "its_own_atoms'_wavenumbers_cm⁻¹": [487, 452, 371], "formation_energy_eV": {"r²SCAN": -1.98, "HSE06": -2.18, "DD-PBE0": -3.3, "HISS": -2.91, "HSE06, relaxed": -2.22}, "of_which_the_images'_correction_in_r²SCAN_eV": 0.31, "to_add_for_a_free_energy_eV": {"against": "0.2 bar of O₂"}}], "between_the_charges'_forms_in_r²SCAN_Å": {"0 and −1": 6.8, "0 and −2": 6.9, "−1 and −2": 0.1}, "levels_from_the_conduction_edge_eV": {"(0/−2)": {"r²SCAN": -1.44, "HSE06": -1.67, "DD-PBE0": -2.22, "HISS": -2.02, "HSE06, relaxed": -1.68}, "(0/−1)": {"r²SCAN": -1.28, "HSE06": -1.17, "DD-PBE0": -1.64, "HISS": -1.33, "HSE06, relaxed": -1.25}, "(−1/−2)": {"r²SCAN": -1.6, "HSE06": -2.17, "DD-PBE0": -2.8, "HISS": -2.72, "HSE06, relaxed": -2.1}}, "those_levels_over_the_valence_edge_eV": {"(0/−2)": {"r²SCAN": 0.45, "HSE06": 1.47, "DD-PBE0": 2.27, "HISS": 2.06, "HSE06, relaxed": 1.48}, "(0/−1)": {"r²SCAN": 0.61, "HSE06": 1.97, "DD-PBE0": 2.85, "HISS": 2.75, "HSE06, relaxed": 1.9}, "(−1/−2)": {"r²SCAN": 0.29, "HSE06": 0.97, "DD-PBE0": 1.69, "HISS": 1.37, "HSE06, relaxed": 1.06}}, "correlation_energy_U,_the_second_electron's_level_less_the_first's_eV": {"r²SCAN": -0.32, "HSE06": -1.0, "DD-PBE0": -1.16, "HISS": -1.38, "HSE06, relaxed": -0.84}, "stablest_of_these_charges_at_the_conduction_edge,_before_any_hop": {"r²SCAN": "−2", "HSE06": "−2", "DD-PBE0": "−2", "HISS": "−2", "HSE06, relaxed": "−2"}, "those_methods_agree_on_it": true, "notes": ["Adding this defect and undoing it lowered the cell by 0.22 eV in r²SCAN, so the search began again from the lower cell, in which the chosen O may have moved, and all values are counted from that.", "At charge 0, a lower form was kept from the search before that. Its film's change may include the difference between the two cells.", "At charge −2, a lower form was kept from the search before that. Its film's change may include the difference between the two cells.", "At charge −1, the film doesn't go back once the defect is undone, but in r²SCAN stays 0.58 eV over where it began.", "At charge −2, the film doesn't go back once the defect is undone, but in r²SCAN stays 0.56 eV over where it began."], "note_on_the_runs": "A run of rough relaxations has up to four, with the time of all and the steps of the longest.", "run_times": ["rough r²SCAN relaxations of a search, in our DFT code, 121 runs (168 to 169 atoms): 71 to 2,138 s each on 4 vCPUs (AMD EPYC, AMD EPYC 9755, Intel Xeon).", "relaxations with a learned potential, and not DFT, 6 runs (169 atoms): 4 to 12 s each on one shared H100.", "r²SCAN relaxation and single point, in our DFT code, 12 runs (168 to 169 atoms): 133 to 482 s each on 8 vCPUs (AMD EPYC, AMD EPYC 9755).", "single points in HSE06, DD-PBE0, HISS, with the search for lower states, in our DFT code, 8 runs (168 to 169 atoms): 37 to 162 s each on one H100.", "HSE06 relaxation and single point, in our DFT code, 11 runs (168 to 169 atoms): 20 to 86 s each on one H100.", "r²SCAN force constants by finite differences, in our DFT code, 5 runs (168 to 169 atoms): 213 to 438 s each on 8 vCPUs (AMD EPYC, AMD EPYC 9755).", "the molecule O₂ in each method, in our DFT code (2 atoms): 43 s on one H200.", "single points in r²SCAN, HSE06, DD-PBE0, HISS, with the search for lower states, in our DFT code (168 atoms): 196 s on one H100.", "single points in HSE06, with the search for lower states, in our DFT code (168 atoms): 39 s on one H100."]}